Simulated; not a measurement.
{"formula": "Sr6MnIn(BO3)6", "space_group": "P-1", "property": "magnetic ordering temperature, exchange couplings and magnons", "method": {"name": "r²SCAN+U (U = 1.7 eV on Mn) fit to collinear orders' energies, with a classical Monte Carlo", "program": "The DFT code and UppASD 6.0.2", "known_error": "On oxides and fluorides with a U it was mostly too low, and came within a quarter of the measured ordering temperature for 7 of 9 in our first test but only 1 of 11 in a second, where it gave 0.1 to 2 times the measured one, and it was far too high for a ferromagnetic iodide."}, "notes": ["These values belong to the calculated collinear order, which may well not be the real one, and another order would have others.", "The couplings are from the energies of collinear orders, with the relaxed crystal held. 14 runs were made, in cells of up to 64 atoms. The k-meshes have 12 to 18 points.", "The model leaves out anisotropy, which can hold a collinear order against a small gain.", "The Curie–Weiss temperature is much rougher than an ordering temperature, and can have the wrong sign where couplings compete.", "A coupling's neighbours are the number of such pairs that an atom of its first site has, on average.", "With the same couplings, quantum spins S would have mean-field and Curie–Weiss temperatures (S + 1)/S times as large as these classical ones.", "With a U the couplings and magnons may still be too strong. Classical spins order too low, which can hide that in the temperature.", "The remaining notes are on the crystal's structure and ground state.", "In our tests on oxides, the gap in r²SCAN with a U missed measured ones by 0.5 eV on average, and was about as often too wide as too narrow.", "r²SCAN+U can choose the wrong magnetic order, or give one to a crystal that really has none.", "With a U, an order of the d orbitals can distort a crystal far more than it really does."], "caution": "Some of these results are doubtful; see the notes after them.", "structure": {"cell": {"a": 7.573, "b": 7.585, "c": 7.714, "alpha": 104.63, "beta": 105.54, "gamma": 105.32}, "sites": [["Sr", "2i", 0.153, 0.6695, 0.7624], ["Sr", "2i", 0.2328, 0.8482, 0.337], ["Sr", "2i", 0.3344, 0.2383, 0.8448], ["Mn", "1a", 0, 0, 0], ["In", "1h", 0.5, 0.5, 0.5], ["B", "2i", 0.1266, 0.2057, 0.4603], ["B", "2i", 0.2075, 0.4508, 0.1286], ["B", "2i", 0.449, 0.1309, 0.2064], ["O", "2i", 0.0034, 0.9371, 0.7089], ["O", "2i", 0.0625, 0.3142, 0.5825], ["O", "2i", 0.0713, 0.2679, 0.0044], ["O", "2i", 0.2275, 0.5081, 0.3205], ["O", "2i", 0.2681, 0.0029, 0.0684], ["O", "2i", 0.2998, 0.5743, 0.0537], ["O", "2i", 0.3255, 0.2291, 0.5123], ["O", "2i", 0.4282, 0.9436, 0.6982], ["O", "2i", 0.4933, 0.6734, 0.7718]], "relaxed_in": "r²SCAN+U (U = 1.7 eV on Mn)", "starting_structure": "a calculated one from the Materials Cloud three-dimensional crystals database, as copied in the data set Massive Atomic Diversity"}, "values": {"curie_temperature_K": null, "mean_field_temperature_K": null, "curie_weiss_temperature_K": -0.75, "model_keeps_the_order": false, "magnon_bandwidth_meV": null, "mean_spins_with_what_they_induce_μB": {"Mn": 4.0}, "chief_couplings": [{"pair": "Mn–Mn", "distance_Å": 7.58, "neighbours": 4, "J_meV": -0.01}, {"pair": "Mn–Mn", "distance_Å": 7.71, "neighbours": 2, "J_meV": -0.08}, {"pair": "Mn–Mn", "distance_Å": 9.12, "neighbours": 2, "J_meV": 0.0}, {"pair": "Mn–Mn", "distance_Å": 9.19, "neighbours": 2, "J_meV": 0.0}, {"pair": "Mn–Mn", "distance_Å": 9.25, "neighbours": 2, "J_meV": 0.0}, {"pair": "Mn–Mn", "distance_Å": 9.35, "neighbours": 2, "J_meV": 0.0}]}, "ground_state": {"method": "r²SCAN+U", "program": "dft", "energy_above_hull_meV_per_atom": 0, "magnetic_order": "ferromagnetic", "kind_of_order_is_decided_in_this_method": false}, "notes_on_the_results": {"notes": ["They are fitted to E = −Σ J e·e over pairs of unit vectors, so a positive J favours parallel spins. There are 7 couplings, out to 9.4 Å, which take in those of longer bonds. They have as many terms as there are energies, so nothing tests the fit. One of the orders lies 0.20 meV per spin below the calculated order.", "All of one atom's couplings add up to: Mn −0.19 meV.", "Cooled in UppASD, the model ends in another collinear order, 0.20 meV per spin below this order. In that state the Mn–Mn pairs at 7.58 Å that are parallel in this order have a mean cosine of −1.00, and the Mn–Mn pairs at 7.71 Å that are parallel in this order have a mean cosine of −1.00.", "In a classical Monte Carlo (UppASD) the cooled state orders at 0.47 K, against 0.83 K in mean field. Since that state isn't the collinear order that was calculated, neither of its temperatures is given as a value.", "The remaining notes are on the crystal's structure and ground state.", "The crystal's relaxation began in space group R-3 with 32 atoms in the primitive cell, and didn't keep that symmetry.", "The magnetic order is undecided, since the lowest states are too close to rank with confidence. The spins lie 7.6 Å or more apart and hardly couple, so they would be paramagnetic at all but the lowest temperatures.", "The gap depends on the order: in r²SCAN+U and on the same k-points, another state, with opposed spins and no net moment, has a gap that is 0.07 eV wider."]}, "run_times": {"this_property": ["r²SCAN+U single point, 14 runs (64 atoms, spin-polarised): from 38 s (12 k-points) to 81 s (18 k-points) on 16 vCPUs, summing to 13 min.", "UppASD, classical Heisenberg Monte Carlo temperature scan with the model's ground state (1 spin and 7 couplings per cell, supercells of some thousands of spins): 36 s on 16 vCPUs (AMD EPYC).", "Together these used 3.6 vCPU-hours."]}}